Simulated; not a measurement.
{"formula": "RbKCo2Se4", "space_group": "C2", "property": "Bader charges", "method": {"name": "r²SCAN+rVV10, with Bader's analysis of the density", "program": "our DFT code", "known_error": "In our tests on over 100 crystals, our DFT code's and VASP's mean charges of an element differed by 0.01 e in the median, and by about 0.3 e at most, in perchlorates, where our DFT code's match a calculation with all the electrons."}, "notes": ["A Bader charge is not an oxidation state: in a salt it's usually smaller, and in an alloy it also counts how the atoms share the space.", "Our own script averages the atoms' charges, and gives any maximum of the density on a bond between two like atoms of a non-metal or metalloid to those atoms.", "Electrons between the atoms, as in an electride, count as an atom's unless the density has a maximum there.", "The remaining notes are on the crystal's structure and ground state.", "Without a U, r²SCAN+rVV10 can turn an insulating sulfide or selenide with moments into a metal, as r²SCAN did GaV₄S₈ in our tests, though most such metals had no gap in HSE06 either.", "r²SCAN+rVV10 can give a metal moments that are too large, or that the real one lacks, and can choose the wrong order."], "caution": "The crystal's structure or ground state is in some doubt; see the notes after the results.", "structure": {"cell": {"a": 7.214, "b": 11.596, "c": 5.606, "beta": 113.22}, "sites": [["Rb", "2a", 0, 0, 0], ["K", "2b", 0, 0.7247, 0.5], ["Co", "2a", 0, 0.3611, 0], ["Co", "2b", 0, 0.3553, 0.5], ["Se", "4c", 0.1918, 0.4725, 0.3501], ["Se", "4c", 0.2, 0.2473, 0.8558]], "relaxed_in": "r²SCAN+rVV10", "starting_structure": "a calculated one from the Open Quantum Materials Database"}, "values": {"mean_charges_e": {"Rb": 0.8, "K": 0.83, "Co": 0.67, "Se": -0.75}, "mean_basin_volumes_Å3": {"Rb": 27.0, "K": 22.1, "Co": 12.9, "Se": 35.1}}, "ground_state": {"method": "r²SCAN+rVV10", "program": "our DFT code", "energy_above_hull_meV_per_atom": 48, "magnetic_order": "antiferromagnetic", "kind_of_order_is_decided_in_this_method": false}, "notes_on_the_results": {"notes": ["The remaining notes are on the crystal's structure and ground state.", "The magnetic order is undecided, since the lowest states are too close to rank with confidence."]}, "run_times": {"this_property": ["Our DFT code, r²SCAN+rVV10 single point with Bader charges (16 atoms, 270 k-points, spin-polarised): 7.4 min on 16 vCPUs (Intel Xeon)."]}}